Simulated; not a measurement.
{"material": "amorphous SiO₂/largely crystalline HfO₂ with an oxide layer of 50% Gd and 50% Ti", "family": "dipole layers between amorphous silica and largely crystalline hafnia", "design": {"dopant": "Gd", "codopant": "Ti", "share": 50}, "added_cations_1e14_per_cm2": {"Gd": 3.63, "Ti": 3.63}, "method": "Learned potentials made this structure. NEP89 quenched the two films, and PET-MAD relaxed them, and then, with every mass set to 25 u, melted the middle of the stack at 5000 K, held it at 3200 K for 4.5 ps, cooled it to 1400 K in 9 ps and then to 100 K, and relaxed it. r²SCAN in VASP at 420 eV (PAW, Γ point, dipole correction) then relaxed it for up to 12 steps, towards 0.12 eV/Å. Atoms tagged 0 stayed where the potentials put them, and those tagged 2 moved as one body. A threshold shift is the vacuum step of a blank, which is the same stack with a layer of HfO₂, less this stack's. The learned potential is poor for open 4f shells, so it melted Y in place of Gd, and only the DFT relaxation tells the two apart. There Gd is trivalent, with its 4f electrons held in the core, so their levels are left out of the gap. Our DFT code has no PAW file of Eu, Gd or Yb with 4f in the core, so VASP calculated these cells. The undoped ones are our DFT code's.", "check_against_measurements": "This method missed its check: for six elements, differences between mean shifts were 0.32 V off, where 0.25 was allowed and predicting no change gives 0.44. That supports a large change's direction, and not its size. The other quantities are unchecked. Measured with Gd alone, in other stacks: about −0.35 V from a cap of unknown dose, though +0.11 V without the gate's silicon overlayer (Caraveo-Frescas et al., Applied Physics Letters, 2012). Measured with Ti alone, in other stacks: about +0.25 V for 1 nm of its oxide (Maeng et al., Applied Physics Letters 96, 082905, 2010).", "limits": "There is no silicon channel, gate metal or fixed charge, and the layer was put at the interface by hand. The potentials have no explicit long-range electrostatics. PET-MAD's energies favour large dipoles more than r²SCAN's do, so it probably exaggerates differences between layers. The slab's free faces can set its gap. The melt's height is fixed by an assumed volume for each oxide, which the added thickness mostly repeats.", "note": "This is one small glass. Its step scatters from glass to glass by 0.6 to 1.2 V, depending on the layer, so only the mean of many is a prediction. A state's shares are of its weight inside VASP's PAW spheres, and another division would give other shares.", "zero_of_the_shifts": "The blank only adds HfO₂ to HfO₂, which should shift nothing, yet its vacuum step lies 0.26 ± 0.05 V from that of the stack with no layer, for an unknown cause. So the zero of these shifts is unsure by about that much, and those from the blank were mostly more negative than the measured ones.", "threshold_shift_of_all_cells_V": {"mean": -0.309, "standard_error": 0.072, "cells": 126, "mean_from_the_stack_with_no_layer": -0.04}, "r2SCAN": {"vacuum_step_hafnia_less_silica_eV": -1.399, "slab_gap_eV": 3.258, "highest_filled_state_shares": {"Si": 0.01, "O": 0.98, "Hf": 0.0, "Ti": 0.0, "Gd": 0.02}, "lowest_empty_state_shares": {"Si": 0.0, "O": 0.09, "Hf": 0.07, "Ti": 0.84, "Gd": 0.0}, "threshold_shift_V": 0.007, "largest_force_left_eV_per_angstrom": 0.151, "dopants": {"Gd": {"effective_coordination_number": 5.1, "oxygen_bond_angstrom": 2.283, "share_of_its_oxygens_on_Si": 0.59, "share_of_its_oxygens_on_Hf": 0.18}, "Ti": {"effective_coordination_number": 4.42, "oxygen_bond_angstrom": 1.864, "share_of_its_oxygens_on_Si": 0.16, "share_of_its_oxygens_on_Hf": 0.68}}, "Si_O_Si_bridges": 41, "oxygens_on_one_Si": 14, "O_O_bonds": 0}, "structure_from_the_learned_potentials": {"cell_angstrom": [10.5, 10.5, 29.0], "elements": "Si O O O O O O O O O Si Si O Si O O O O O Si O O Si Si Si O O Si O O O O O Si Si Si Si O O O Si O Si O O Si O Si O O O O O O O Si Si O O Si O Si Si O O Si O O O O O Si Hf Hf O Hf Hf O O O Hf O Hf O O O O O O O O O O O Hf Hf O O O O O O O O O O O Hf O O O Hf O Hf Hf O Hf O O Hf O Hf Hf O O Hf O O Hf O O Hf Hf O Hf O O O Hf O Hf O O Hf Ti O O O O Ti Gd O O Ti Gd Gd O O O O O O O Ti Gd O", "tags": "0100100000001111101000011001101000111101010101101010101100100110000111101112121222122222222111221122211212211212121112121222111221112121111212211111111111111111111111", "positions_angstrom": [[1.001, 0.464, 6.241], [0.779, 9.286, 10.089], [0.733, 9.462, 5.614], [10.414, 1.648, 5.899], [2.827, 8.007, 11.048], [9.079, 9.995, 8.578], [3.467, 5.588, 7.453], [7.79, 6.24, 5.253], [2.524, 7.428, 5.628], [0.857, 7.606, 7.565], [3.625, 1.691, 6.704], [9.263, 5.832, 5.835], [7.397, 4.432, 12.84], [3.908, 9.235, 11.369], [5.744, 3.686, 14.816], [4.706, 4.242, 11.507], [6.989, 6.611, 11.562], [1.061, 4.887, 7.802], [0.4, 8.534, 12.635], [0.24, 6.236, 8.195], [2.949, 3.075, 7.191], [9.174, 3.035, 7.932], [0.988, 7.881, 5.963], [7.875, 5.26, 11.502], [0.328, 5.312, 10.982], [4.939, 6.402, 5.304], [7.831, 2.153, 5.874], [9.886, 2.463, 10.665], [0.168, 6.421, 9.767], [4.55, 7.909, 7.385], [4.924, 2.106, 9.938], [6.599, 3.22, 7.932], [0.977, 0.293, 7.846], [2.572, 4.368, 8.065], [7.224, 4.095, 14.418], [0.083, 10.4, 9.13], [0.39, 5.573, 18.725], [7.418, 9.072, 10.464], [10.41, 6.859, 5.243], [5.232, 8.65, 12.114], [3.802, 6.824, 6.42], [8.334, 2.337, 10.137], [9.294, 2.764, 6.309], [7.71, 4.691, 9.941], [5.089, 1.95, 6.037], [6.838, 8.202, 11.707], [3.104, 4.106, 9.569], [7.906, 3.385, 8.909], [0.096, 3.852, 10.245], [3.947, 0.714, 7.938], [2.634, 10.005, 12.142], [9.305, 6.053, 7.459], [0.141, 1.188, 10.077], [6.349, 5.993, 7.414], [1.755, 5.515, 11.626], [3.902, 3.092, 10.752], [7.565, 9.588, 8.908], [6.233, 4.165, 5.478], [9.445, 5.549, 11.837], [6.339, 5.727, 5.808], [6.504, 0.295, 8.683], [4.992, 0.698, 9.158], [1.435, 8.895, 11.517], [2.498, 0.951, 5.793], [7.126, 8.416, 7.889], [6.422, 2.822, 6.345], [9.533, 4.225, 5.583], [8.392, 4.342, 18.154], [5.36, 7.112, 9.616], [2.797, 2.304, 11.567], [4.418, 10.047, 10.124], [5.906, 7.376, 8.12], [1.961, 2.78, 19.522], [8.666, 2.846, 19.499], [2.53, 3.894, 17.881], [8.822, 7.007, 23.329], [5.188, 8.342, 19.587], [1.819, 8.262, 21.744], [3.485, 9.515, 20.054], [1.822, 0.287, 21.939], [3.571, 9.674, 22.228], [5.321, 8.262, 21.746], [8.826, 8.35, 19.527], [0.075, 5.858, 23.752], [3.571, 3.051, 23.699], [8.822, 5.535, 21.942], [0.072, 8.297, 23.701], [5.32, 3.011, 21.743], [7.068, 3.05, 23.698], [7.071, 8.3, 23.704], [3.573, 0.611, 23.753], [3.758, 7.92, 17.864], [3.593, 6.972, 20.2], [5.462, 9.918, 18.127], [3.572, 4.422, 22.228], [0.072, 9.672, 22.23], [3.839, 1.183, 16.581], [8.074, 7.265, 18.074], [0.072, 3.049, 23.697], [7.071, 0.61, 23.757], [1.822, 3.012, 21.743], [7.051, 9.136, 20.115], [0.267, 4.284, 19.773], [3.572, 5.86, 23.755], [0.336, 0.548, 14.301], [8.821, 8.262, 21.746], [5.324, 0.286, 21.938], [9.296, 3.634, 16.436], [5.362, 4.204, 18.062], [5.32, 5.536, 21.939], [0.158, 5.062, 17.183], [7.071, 9.672, 22.232], [0.357, 3.332, 15.208], [1.823, 7.007, 23.326], [3.854, 5.614, 18.693], [9.254, 1.96, 17.597], [5.443, 2.926, 19.593], [8.821, 0.286, 21.943], [7.016, 1.688, 19.061], [5.322, 1.757, 23.326], [1.616, 1.396, 18.099], [8.821, 1.758, 23.328], [5.321, 7.007, 23.328], [7.07, 5.861, 23.752], [3.759, 1.669, 19.475], [3.39, 0.137, 18.119], [3.614, 4.176, 20.129], [0.072, 0.61, 23.753], [1.823, 1.759, 23.326], [5.744, 6.503, 19.028], [0.141, 9.434, 20.121], [1.924, 8.066, 19.612], [7.07, 4.423, 22.228], [4.572, 1.052, 13.87], [0.073, 4.423, 22.227], [4.405, 8.791, 15.026], [7.072, 4.004, 20.222], [1.875, 6.238, 18.596], [7.211, 0.179, 17.415], [1.824, 5.537, 21.936], [1.998, 4.266, 16.0], [3.568, 8.301, 23.698], [8.821, 3.012, 21.744], [6.947, 5.75, 17.544], [0.165, 0.319, 18.692], [10.319, 6.892, 19.505], [1.602, 9.49, 18.136], [7.867, 5.06, 15.627], [9.032, 9.953, 18.259], [9.541, 1.748, 13.841], [9.373, 9.233, 14.118], [2.884, 6.015, 15.834], [5.654, 6.566, 16.264], [4.111, 7.417, 16.078], [6.14, 9.944, 14.375], [3.818, 5.982, 10.741], [3.074, 3.036, 14.888], [8.285, 2.857, 14.773], [6.343, 1.201, 15.957], [10.083, 2.428, 12.274], [10.487, 1.683, 19.931], [7.535, 8.588, 13.105], [8.337, 0.52, 13.481], [4.782, 2.138, 15.296], [2.373, 1.476, 13.43], [7.793, 9.534, 15.835]]}, "structure_after_r2SCAN": {"cell_angstrom": [10.5, 10.5, 29.0], "elements": "Si O O O O O O O O O Si Si O Si O O O O O Si O O Si Si Si O O Si O O O O O Si Si Si Si O O O Si O Si O O Si O Si O O O O O O O Si Si O O Si O Si Si O O Si O O O O O Si Hf Hf O Hf Hf O O O Hf O Hf O O O O O O O O O O O Hf Hf O O O O O O O O O O O Hf O O O Hf O Hf Hf O Hf O O Hf O Hf Hf O O Hf O O Hf O O Hf Hf O Hf O O O Hf O Hf O O Hf Ti O O O O Ti Gd O O Ti Gd Gd O O O O O O O Ti Gd O", "tags": "0100100000001111101000011001101000111101010101101010101100100110000111101112121222122222222111221122211212211212121112121222111221112121111212211111111111111111111111", "positions_angstrom": [[1.001, 0.464, 6.241], [0.714, 9.305, 10.093], [0.733, 9.462, 5.614], [10.414, 1.648, 5.899], [2.782, 7.996, 10.899], [9.079, 9.995, 8.578], [3.467, 5.588, 7.453], [7.79, 6.24, 5.253], [2.524, 7.428, 5.628], [0.857, 7.606, 7.565], [3.625, 1.691, 6.704], [9.263, 5.832, 5.835], [7.429, 4.271, 12.647], [3.86, 9.199, 11.301], [5.714, 3.66, 14.623], [4.634, 4.132, 11.589], [6.898, 6.501, 11.533], [1.061, 4.887, 7.802], [0.4, 8.399, 12.584], [0.24, 6.236, 8.195], [2.949, 3.075, 7.191], [9.174, 3.035, 7.932], [0.988, 7.881, 5.963], [7.886, 5.232, 11.419], [0.335, 5.349, 11.0], [4.939, 6.402, 5.304], [7.831, 2.153, 5.874], [9.91, 2.48, 10.642], [0.202, 6.435, 9.767], [4.55, 7.909, 7.385], [4.924, 2.125, 9.912], [6.599, 3.22, 7.932], [0.977, 0.293, 7.846], [2.572, 4.368, 8.065], [7.196, 4.012, 14.219], [0.071, 10.413, 9.112], [0.384, 5.566, 18.379], [7.406, 9.026, 10.442], [10.41, 6.859, 5.243], [5.168, 8.539, 12.023], [3.802, 6.824, 6.42], [8.336, 2.376, 10.166], [9.294, 2.764, 6.309], [7.75, 4.732, 9.851], [5.089, 1.95, 6.037], [6.765, 8.101, 11.609], [3.107, 4.12, 9.576], [7.906, 3.385, 8.909], [0.099, 3.888, 10.275], [3.947, 0.714, 7.938], [2.592, 9.926, 12.117], [9.305, 6.053, 7.459], [0.143, 1.239, 9.989], [6.349, 5.993, 7.414], [1.749, 5.542, 11.676], [3.845, 3.038, 10.74], [7.565, 9.588, 8.908], [6.233, 4.165, 5.478], [9.425, 5.603, 11.808], [6.339, 5.727, 5.808], [6.504, 0.295, 8.683], [4.995, 0.71, 9.152], [1.406, 8.827, 11.465], [2.498, 0.951, 5.793], [7.126, 8.416, 7.889], [6.422, 2.822, 6.345], [9.533, 4.225, 5.583], [8.378, 4.314, 17.835], [5.387, 7.136, 9.626], [2.7, 2.212, 11.453], [4.432, 10.083, 10.144], [5.906, 7.376, 8.12], [1.981, 2.766, 19.152], [8.672, 2.82, 19.174], [2.53, 3.898, 17.512], [8.807, 6.955, 22.95], [5.133, 8.303, 19.241], [1.803, 8.21, 21.366], [3.433, 9.476, 19.686], [1.806, 0.235, 21.561], [3.556, 9.622, 21.85], [5.305, 8.21, 21.368], [8.81, 8.327, 19.174], [0.059, 5.806, 23.374], [3.555, 2.999, 23.321], [8.806, 5.483, 21.564], [0.056, 8.245, 23.323], [5.304, 2.959, 21.364], [7.052, 2.998, 23.32], [7.055, 8.248, 23.325], [3.557, 0.559, 23.374], [3.688, 7.832, 17.542], [3.571, 6.94, 19.868], [5.33, 9.861, 17.798], [3.556, 4.37, 21.85], [0.056, 9.62, 21.852], [3.59, 0.904, 16.0], [8.053, 7.204, 17.76], [0.056, 2.997, 23.319], [7.055, 0.558, 23.379], [1.806, 2.96, 21.365], [7.018, 9.127, 19.712], [0.262, 4.256, 19.398], [3.556, 5.808, 23.377], [0.218, 0.416, 14.261], [8.805, 8.21, 21.368], [5.308, 0.234, 21.56], [9.31, 3.619, 16.163], [5.361, 4.167, 17.749], [5.305, 5.484, 21.561], [0.138, 5.087, 16.831], [7.055, 9.621, 21.854], [0.357, 3.248, 14.946], [1.807, 6.955, 22.948], [3.858, 5.594, 18.366], [9.378, 1.988, 17.342], [5.444, 2.881, 19.25], [8.805, 0.234, 21.565], [7.026, 1.658, 18.734], [5.306, 1.706, 22.948], [1.605, 1.389, 17.766], [8.806, 1.706, 22.95], [5.305, 6.956, 22.95], [7.054, 5.809, 23.374], [3.779, 1.66, 18.997], [3.302, 0.095, 17.714], [3.604, 4.128, 19.774], [0.056, 0.558, 23.375], [1.807, 1.707, 22.948], [5.718, 6.481, 18.701], [0.118, 9.399, 19.764], [1.896, 8.038, 19.247], [7.054, 4.371, 21.849], [4.61, 1.098, 13.537], [0.057, 4.371, 21.849], [4.313, 8.738, 14.706], [7.064, 3.969, 19.862], [1.878, 6.198, 18.271], [7.098, 0.09, 17.212], [1.808, 5.485, 21.558], [1.945, 4.297, 15.662], [3.552, 8.249, 23.32], [8.805, 2.96, 21.366], [6.907, 5.697, 17.237], [0.128, 0.336, 18.35], [10.318, 6.891, 19.142], [1.547, 9.457, 17.772], [7.862, 5.034, 15.349], [8.984, 9.948, 17.947], [9.45, 1.598, 13.719], [9.336, 9.068, 14.044], [2.691, 6.079, 15.352], [5.493, 6.412, 16.021], [3.992, 7.354, 15.739], [6.084, 9.914, 14.151], [3.877, 5.956, 10.852], [3.08, 3.081, 14.64], [8.216, 2.754, 14.632], [6.224, 1.18, 15.822], [10.169, 2.331, 12.237], [10.498, 1.658, 19.636], [7.481, 8.463, 13.006], [8.261, 0.382, 13.282], [4.731, 2.095, 15.016], [2.236, 1.433, 13.375], [7.673, 9.473, 15.666]]}, "run_times": ["melt and quench of 2 cells with the learned potential PET-MAD, 64 runs (166 atoms): 3,699 to 5,642 s each on 4 vCPUs (AMD EPYC).", "r²SCAN relaxation in VASP, 128 runs (166 atoms): 1,316 to 18,866 s each on 16 vCPUs (AMD EPYC, Intel Xeon).", "HSE06 single point in VASP, 4 runs (166 atoms): 1,279 to 2,992 s each on 16 vCPUs (AMD EPYC, Intel Xeon)."]}